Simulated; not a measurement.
{"material": "amorphous SiO₂/largely crystalline HfO₂ with an oxide layer of Ba, at 10.9×10¹⁴ cations/cm²", "family": "thinner and thicker dipole layers between amorphous silica and largely crystalline hafnia", "design": {"dopant": "Ba", "codopant": null, "share": 50, "cations": 12}, "added_cations_1e14_per_cm2": {"Ba": 10.88}, "method": "Learned potentials made this structure. NEP89 quenched the two films, and PET-MAD relaxed them, and then, with every mass set to 25 u, melted the middle of the stack at 5000 K, held it at 3200 K for 4.5 ps, cooled it to 1400 K in 9 ps and then to 100 K, and relaxed it. r²SCAN at 500 eV (PAW, Γ point, dipole correction) then relaxed it for up to 12 steps, towards 0.12 eV/Å. Atoms tagged 0 stayed where the potentials put them, and those tagged 2 moved as one body. The undoped stacks' and crystalline oxides' values were calculated beforehand in the DFT code, with the same PAW files. A threshold shift is the vacuum step of a blank, which is the same stack with a layer of HfO₂, less this stack's. The blank's layer has as many cations as this one. What HSE06 adds to the blank is taken from a blank with eight. No cell was tested for whether bonds still join the silica to the hafnia.", "check_against_measurements": "At this dose the method failed its check. With La, Al and Y, mean shifts from the blank were 0.37 V off, where predicting no shift gives 0.29, though the three came out in the measured order. From the stack with no layer, which wasn't the check's zero, they were 0.20 V off. The measured values were interpolated or scaled from other doses, and the other elements and quantities are unchecked at this one. No measured shift was compared for Ba.", "limits": "There is no silicon channel, gate metal or fixed charge, and the layer was put at the interface by hand. The potentials have no explicit long-range electrostatics. PET-MAD's energies favour large dipoles more than r²SCAN's do, so it probably exaggerates differences between layers. The slab's free faces can set its gap. The melt's height is fixed by an assumed volume for each oxide, which the added thickness mostly repeats.", "note": "This is one small glass. Its step scatters from glass to glass by 0.6 to 1.2 V, depending on the layer, so only the mean of many is a prediction. A state's shares are as the DFT code divides it among the atoms, and another division would give other shares.", "zero_of_the_shifts": "The blank only adds HfO₂ to HfO₂, which should shift nothing, yet its vacuum step lies 0.41 ± 0.05 V from that of the stack with no layer, for an unknown cause. So the zero of these shifts is unsure by about that much, and those from the blank were mostly more negative than the measured ones.", "threshold_shift_of_all_cells_V": {"mean": -1.905, "standard_error": 0.092, "cells": 128, "mean_from_the_stack_with_no_layer": -1.495}, "r2SCAN": {"vacuum_step_hafnia_less_silica_eV": 0.162, "slab_gap_eV": 3.341, "highest_filled_state_shares": {"O": 0.9, "Si": 0.0, "Hf": 0.0, "Ba": 0.1}, "lowest_empty_state_shares": {"O": 0.66, "Si": 0.19, "Hf": 0.0, "Ba": 0.14}, "threshold_shift_V": -2.709, "largest_force_left_eV_per_angstrom": 0.105, "dopants": {"Ba": {"effective_coordination_number": 5.55, "oxygen_bond_angstrom": 2.7, "share_of_its_oxygens_on_Si": 0.61, "share_of_its_oxygens_on_Hf": 0.41}}, "Si_O_Si_bridges": 41, "oxygens_on_one_Si": 15, "O_O_bonds": 0}, "structure_from_the_learned_potentials": {"cell_angstrom": [10.5, 10.5, 31.0], "elements": "O O Si O O O O Si Si O O Si O O O Si O O Si Si Si O O Si O O O Si O O Si Si O O O O O Si Si O O O Si Si O O Si O O Si O O O O O O O O O Si O Si Si O O O O Si Si O O Si Hf O O O Hf Hf O O O Hf O Hf O Hf Hf O O Hf Hf O O O O Hf O O O O Hf Hf O Hf Hf O O O O O O O O O Hf Hf Hf Hf O O O O O Hf O O Hf O O O O Hf O O O Hf Hf O O O Hf O O O O Ba Ba O O Ba O O O Ba O O Ba Ba Ba O Ba Ba Ba O O O Ba Ba", "tags": "100010111010110001101101111100110011101101010001000101011110010100001000112212121111212222222122211212122112112211121222122111111112122211221221111111111111111111111111", "positions_angstrom": [[9.778, 2.51, 10.545], [0.514, 7.755, 7.947], [7.578, 5.099, 5.986], [5.448, 2.96, 7.34], [1.705, 5.642, 18.244], [6.96, 9.418, 5.769], [1.234, 5.669, 11.696], [9.273, 2.925, 12.066], [2.967, 0.309, 9.51], [1.35, 4.02, 5.401], [1.182, 3.346, 16.983], [0.034, 3.964, 6.386], [1.431, 1.327, 9.609], [8.719, 0.752, 15.665], [3.249, 5.728, 5.632], [6.077, 6.374, 8.24], [7.47, 6.648, 5.412], [9.955, 6.108, 9.789], [10.351, 1.086, 9.961], [3.808, 7.034, 6.396], [6.18, 1.955, 12.033], [7.69, 2.575, 12.329], [5.039, 7.69, 5.567], [3.002, 9.348, 12.123], [2.821, 0.182, 11.191], [10.059, 10.345, 10.916], [6.098, 1.584, 10.424], [5.191, 5.064, 10.729], [6.71, 7.757, 7.673], [0.316, 5.029, 7.577], [5.906, 0.186, 9.605], [6.178, 9.473, 12.264], [4.504, 6.445, 7.77], [2.979, 3.756, 7.473], [10.341, 2.284, 13.069], [4.488, 9.976, 9.587], [9.539, 7.25, 12.09], [4.164, 3.02, 8.297], [10.111, 5.917, 11.472], [2.153, 9.538, 13.457], [4.05, 3.232, 5.149], [2.02, 6.224, 9.305], [5.555, 2.891, 5.734], [2.139, 4.652, 16.99], [9.461, 0.794, 8.58], [3.743, 1.508, 8.705], [9.966, 0.881, 7.05], [6.669, 9.598, 10.655], [0.534, 10.145, 6.738], [2.902, 4.169, 5.882], [2.411, 9.718, 8.477], [6.059, 6.173, 9.818], [6.595, 4.036, 5.222], [6.056, 4.819, 12.011], [0.008, 2.388, 6.774], [10.275, 0.851, 17.756], [8.369, 5.677, 16.585], [3.756, 5.71, 11.255], [2.46, 8.036, 11.264], [0.559, 6.25, 8.588], [9.084, 4.483, 5.82], [9.382, 10.345, 16.863], [1.488, 8.949, 7.391], [4.577, 3.904, 9.655], [8.576, 0.774, 6.24], [6.12, 1.372, 5.558], [6.996, 5.216, 7.521], [7.029, 0.372, 6.495], [2.411, 6.483, 10.87], [2.605, 8.134, 6.506], [6.599, 0.377, 8.119], [6.583, 7.89, 6.048], [4.762, 2.724, 18.094], [5.523, 1.99, 21.723], [6.59, 5.502, 25.843], [1.671, 0.254, 24.037], [4.419, 3.849, 21.625], [2.782, 9.001, 24.319], [8.076, 2.027, 22.195], [9.448, 3.752, 23.838], [3.077, 1.962, 22.212], [2.012, 5.534, 20.293], [10.358, 9.275, 16.076], [9.438, 3.652, 21.638], [4.148, 2.004, 25.807], [3.996, 9.945, 18.22], [0.196, 0.25, 25.424], [4.201, 0.254, 23.843], [9.397, 2.003, 25.798], [2.785, 2.003, 24.328], [8.032, 5.501, 24.315], [9.395, 5.506, 25.794], [6.592, 8.997, 25.843], [3.196, 3.892, 20.043], [1.339, 2.002, 25.851], [5.447, 0.248, 25.428], [4.199, 3.751, 23.844], [3.074, 8.995, 22.214], [0.382, 4.514, 20.642], [6.918, 3.749, 24.036], [4.607, 7.329, 21.759], [5.446, 7.248, 25.421], [3.331, 7.204, 20.241], [5.446, 3.75, 25.429], [8.034, 2.001, 24.321], [8.505, 5.51, 22.14], [2.951, 5.422, 22.194], [1.669, 3.752, 24.038], [5.482, 5.581, 21.565], [8.507, 8.992, 22.234], [9.446, 7.25, 23.832], [6.918, 0.25, 24.034], [0.6, 7.222, 20.705], [5.769, 3.53, 19.634], [9.464, 0.362, 21.762], [0.194, 3.751, 25.427], [7.053, 9.263, 19.457], [2.782, 5.503, 24.321], [1.338, 5.504, 25.845], [9.45, 0.255, 23.836], [8.194, 9.53, 17.69], [4.196, 7.249, 23.837], [6.591, 1.998, 25.847], [4.263, 0.386, 21.787], [3.22, 0.019, 20.149], [8.526, 3.22, 19.872], [1.959, 8.843, 20.386], [5.795, 0.79, 19.015], [3.737, 4.235, 17.262], [8.127, 0.317, 20.219], [2.255, 8.934, 18.407], [0.193, 7.251, 25.419], [8.152, 7.598, 19.867], [1.665, 7.252, 24.027], [4.148, 8.999, 25.794], [8.032, 9.0, 24.313], [6.989, 2.023, 20.337], [5.635, 9.03, 21.17], [6.916, 7.251, 24.026], [1.34, 8.998, 25.843], [9.237, 7.263, 21.542], [9.398, 9.002, 25.789], [4.147, 5.504, 25.799], [5.956, 2.681, 16.558], [6.335, 0.5, 12.835], [7.543, 6.192, 13.908], [6.287, 0.214, 15.581], [0.38, 9.96, 20.745], [3.94, 9.896, 16.254], [3.246, 7.708, 15.189], [4.601, 9.037, 12.434], [7.18, 8.618, 13.131], [5.417, 6.364, 15.304], [9.806, 9.865, 13.447], [5.541, 8.612, 18.321], [3.331, 1.39, 17.862], [8.786, 8.542, 9.772], [4.576, 4.203, 14.677], [8.978, 3.211, 17.048], [2.199, 5.404, 15.56], [6.154, 6.056, 17.754], [2.248, 2.8, 11.748], [10.03, 7.205, 17.654], [4.799, 2.524, 12.604], [0.086, 2.008, 21.792], [9.366, 4.591, 12.04], [1.713, 0.9, 15.921], [1.345, 1.962, 19.585]]}, "structure_after_r2SCAN": {"cell_angstrom": [10.5, 10.5, 31.0], "elements": "O O Si O O O O Si Si O O Si O O O Si O O Si Si Si O O Si O O O Si O O Si Si O O O O O Si Si O O O Si Si O O Si O O Si O O O O O O O O O Si O Si Si O O O O Si Si O O Si Hf O O O Hf Hf O O O Hf O Hf O Hf Hf O O Hf Hf O O O O Hf O O O O Hf Hf O Hf Hf O O O O O O O O O Hf Hf Hf Hf O O O O O Hf O O Hf O O O O Hf O O O Hf Hf O O O Hf O O O O Ba Ba O O Ba O O O Ba O O Ba Ba Ba O Ba Ba Ba O O O Ba Ba", "tags": "100010111010110001101101111100110011101101010001000101011110010100001000112212121111212222222122211212122112112211121222122111111112122211221221111111111111111111111111", "positions_angstrom": [[9.741, 2.44, 10.56], [0.514, 7.755, 7.947], [7.578, 5.099, 5.986], [5.448, 2.96, 7.34], [2.094, 5.237, 17.771], [6.96, 9.418, 5.769], [1.244, 5.608, 11.636], [9.244, 2.876, 12.07], [2.96, 0.314, 9.53], [1.35, 4.02, 5.401], [1.48, 2.87, 16.707], [0.034, 3.964, 6.386], [1.445, 1.332, 9.631], [9.118, 0.252, 15.426], [3.249, 5.728, 5.632], [6.077, 6.374, 8.24], [7.47, 6.648, 5.412], [9.951, 6.072, 9.763], [10.368, 1.057, 9.956], [3.808, 7.034, 6.396], [6.178, 1.883, 11.973], [7.66, 2.536, 12.353], [5.039, 7.69, 5.567], [3.076, 9.239, 12.07], [2.811, 0.114, 11.203], [10.109, 10.268, 10.851], [6.179, 1.562, 10.364], [5.213, 5.033, 10.708], [6.71, 7.757, 7.673], [0.316, 5.029, 7.577], [5.918, 0.164, 9.589], [6.211, 9.409, 12.194], [4.504, 6.445, 7.77], [2.979, 3.756, 7.473], [10.314, 2.296, 13.096], [4.488, 9.985, 9.588], [9.579, 7.192, 12.048], [4.164, 3.02, 8.297], [10.121, 5.85, 11.431], [2.287, 9.345, 13.442], [4.05, 3.232, 5.149], [2.029, 6.184, 9.263], [5.555, 2.891, 5.734], [2.48, 4.127, 16.599], [9.461, 0.794, 8.58], [3.743, 1.508, 8.705], [9.966, 0.881, 7.05], [6.694, 9.558, 10.591], [0.534, 10.145, 6.738], [2.902, 4.169, 5.882], [2.411, 9.718, 8.477], [6.069, 6.17, 9.814], [6.595, 4.036, 5.222], [6.091, 4.752, 11.968], [0.008, 2.388, 6.774], [10.685, 0.324, 17.479], [8.551, 5.251, 16.254], [3.781, 5.684, 11.227], [2.452, 7.986, 11.179], [0.559, 6.25, 8.588], [9.084, 4.483, 5.82], [9.784, 9.821, 16.61], [1.488, 8.949, 7.391], [4.6, 3.91, 9.62], [8.576, 0.774, 6.24], [6.12, 1.372, 5.558], [6.996, 5.216, 7.521], [7.029, 0.372, 6.495], [2.432, 6.429, 10.825], [2.605, 8.134, 6.506], [6.599, 0.377, 8.119], [6.583, 7.89, 6.048], [5.123, 2.267, 17.827], [5.906, 1.494, 21.362], [6.973, 5.01, 25.438], [2.054, -0.238, 23.632], [4.822, 3.364, 21.228], [3.165, 8.508, 23.914], [8.455, 1.564, 21.793], [9.831, 3.26, 23.434], [3.45, 1.476, 21.799], [2.411, 5.037, 19.855], [10.706, 8.712, 15.816], [9.838, 3.169, 21.233], [4.531, 1.512, 25.402], [4.364, 9.511, 17.886], [0.579, -0.242, 25.019], [4.584, -0.238, 23.438], [9.78, 1.511, 25.394], [3.168, 1.511, 23.923], [8.415, 5.009, 23.91], [9.778, 5.014, 25.39], [6.975, 8.504, 25.439], [3.601, 3.409, 19.624], [1.722, 1.51, 25.446], [5.83, -0.244, 25.023], [4.582, 3.258, 23.439], [3.431, 8.48, 21.809], [0.804, 3.991, 20.222], [7.301, 3.257, 23.631], [4.948, 6.822, 21.379], [5.828, 6.756, 25.016], [3.729, 6.708, 19.807], [5.829, 3.258, 25.024], [8.417, 1.508, 23.916], [8.918, 5.022, 21.734], [3.335, 4.96, 21.766], [2.052, 3.26, 23.633], [5.872, 5.109, 21.204], [8.852, 8.5, 21.818], [9.829, 6.758, 23.427], [7.301, -0.242, 23.629], [0.979, 6.698, 20.285], [6.143, 3.109, 19.36], [9.843, -0.134, 21.366], [0.576, 3.259, 25.022], [7.43, 8.761, 19.195], [3.165, 5.011, 23.916], [1.721, 5.012, 25.44], [9.833, -0.237, 23.431], [8.575, 9.019, 17.404], [4.579, 6.757, 23.432], [6.974, 1.506, 25.442], [4.644, -0.091, 21.4], [3.563, -0.481, 19.784], [8.914, 2.76, 19.469], [2.332, 8.333, 19.986], [6.121, 0.374, 18.697], [4.068, 3.736, 16.936], [8.493, -0.149, 19.836], [2.654, 8.425, 18.0], [0.576, 6.759, 25.014], [8.499, 7.063, 19.506], [2.048, 6.76, 23.622], [4.532, 8.507, 25.389], [8.415, 8.508, 23.908], [7.381, 1.57, 19.972], [5.998, 8.535, 20.82], [7.299, 6.758, 23.621], [1.723, 8.506, 25.439], [9.634, 6.775, 21.17], [9.78, 8.51, 25.384], [4.53, 5.012, 25.394], [6.372, 2.239, 16.341], [6.283, 0.434, 12.771], [7.65, 6.132, 13.872], [6.68, -0.375, 15.477], [0.728, 9.407, 20.372], [4.276, 9.482, 15.931], [3.262, 7.282, 15.239], [4.667, 8.893, 12.28], [7.244, 8.582, 13.055], [5.57, 6.2, 15.27], [10.052, 9.538, 13.314], [5.95, 8.224, 17.976], [3.695, 0.947, 17.542], [8.789, 8.5, 9.754], [5.09, 3.89, 14.55], [9.297, 2.744, 16.592], [2.567, 4.722, 15.09], [6.417, 5.618, 17.632], [2.218, 2.834, 11.926], [10.268, 6.67, 17.408], [4.753, 2.445, 12.432], [0.45, 1.506, 21.406], [9.345, 4.546, 11.982], [2.085, 0.483, 15.633], [1.722, 1.486, 19.24]]}, "run_times": ["melt and quench of 2 cells with the learned potential PET-MAD, 64 runs (168 atoms): 2,013 to 5,289 s each on 4 vCPUs (AMD EPYC, Intel Xeon).", "r²SCAN relaxation, 127 runs (168 atoms): 137 to 1,746 s each on 16 vCPUs (AMD EPYC, Intel Xeon).", "HSE06 single point, 4 runs (168 atoms): 495 to 1,125 s each on 16 vCPUs (AMD EPYC, Intel Xeon).", "r²SCAN relaxation (168 atoms): 643 s on 16 vCPUs (AMD EPYC)."]}